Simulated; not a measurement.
{"formula": "Mn3Co4Ge", "space_group": "I4/mmm", "property": "surface energy and work function", "of": {"face": "(1 0 1)", "termination": "half a plane of Ge, with Co at 0.48 Å beneath it as cut"}, "method": {"name": "r²SCAN on a slab", "program": "dft", "known_error": "In our r²SCAN tests on four faces of Fe and Ni, work functions were 0.25 to 1.0 eV too low, and Fe's mean surface energy matched measurement; other magnets' are untested."}, "notes": ["The slab was started in the crystal's magnetic order, and no other was tried at the face.", "The surface stress is rough: in our test on one face of a metal, it went from 0.8 to 1.9 N/m with the mesh and the thickness.", "The moments are sizes, for each element's outermost atoms, however deep those lie. Each is within a sphere whose radius is about 0.4 of its atom's shortest bond, so a change in that bond at the face changes the value by that alone.", "The cut leaves half of one plane on each side, and a face that ends in a whole plane can have very different values.", "The cut breaks 24.7 Mn–Co (2.45 to 2.47 Å), 20.6 Co–Co (2.84 to 2.86 Å), 16.5 Co–Ge (2.47 Å), 12.4 Mn–Ge (2.84 Å) and 8.2 Mn–Mn (2.84 Å) bonds per nm², for the two new faces together.", "The slab is bare and stoichiometric. A learned potential (PET-OMat) chose its cut and starting positions, from which r²SCAN relaxed it. A reconstruction may have been missed, and no other thickness was tried.", "The remaining notes are on the crystal's structure and ground state.", "r²SCAN puts the magnetic metals Cr, Fe and Co too low in energy beside many of their compounds, so one that has been made can seem unstable, most of all where that element is among its competing phases.", "r²SCAN can give a metal moments that are too large, or that the real one lacks, and can choose the wrong order.", "r²SCAN's large moments on Mn made several metals' volumes over 5% too large in our tests."], "structure": {"cell": {"a": 4.016, "c": 11.394}, "sites": [["Mn", "2a", 0, 0, 0], ["Mn", "4e", 0, 0, 0.251], ["Co", "8g", 0, 0.5, 0.1255], ["Ge", "2b", 0, 0, 0.5]], "relaxed_in": "r²SCAN", "starting_structure": "a calculated one from the Alexandria database", "slab": {"atoms": 48, "thickness_A": 11.4, "surface_cell": {"a": 4.02, "b": 12.08, "gamma": 90.0}}}, "values": {"surface_energy_J_per_m2": 2.46, "work_function_eV": 4.47, "tensile_surface_stress_averaged_over_directions_N_per_m": -0.5, "outer_atoms_move_out_from_slab_middle_A": {"Ge": -0.1}, "moment_within_spheres_of_topmost_atoms_μB": {"Co": {"least": 1.59, "greatest": 2.07}, "Mn": 3.6}, "their_moment_within_spheres_in_the_crystal_μB": {"Co": 1.08, "Mn": 3.09}}, "ground_state": {"method": "r²SCAN", "program": "dft", "energy_above_hull_meV_per_atom": 37, "magnetic_order": "ferromagnetic"}, "notes_on_the_results": {"notes": ["Another cut of this face gives 2.48 J/m², as the mean of its two sides.", "Another cut of this face gives 2.43 J/m², as the mean of its two sides."]}, "run_times": {"this_property": ["The learned potential PET-OMat, first guess at the structure, which DFT may not use (8 atoms): 9 s on 4 vCPUs (AMD EPYC).", "The learned potential PET-OMat, screening and relaxations of candidate slabs, 3 runs (at most 96 atoms): from 45 s (1 face) to 1.9 min (14 faces) on 16 vCPUs, summing to 3.7 min.", "r²SCAN relaxation in a fixed cell (48 atoms, 49 k-points, spin-polarised, cell with vacuum, 6 steps): 2.9 min on 16 vCPUs (AMD EPYC).", "r²SCAN single point, 2 runs (spin-polarised): 8 s (48 atoms, 100 k-points, cell with vacuum) and 10 s (8 atoms, 3,300 k-points) on one H100 GPU.", "r²SCAN single point (8 atoms, 2,352 k-points, spin-polarised): 3.0 min on 4 vCPUs (Intel Xeon).", "r²SCAN relaxation in a fixed cell, 4 runs (spin-polarised, cell with vacuum): from 40 s (16 atoms, 81 k-points, 7 steps) to 11 min (48 atoms, 30 k-points, 9 steps) on 16 vCPUs (AMD EPYC), summing to 20 min.", "r²SCAN single point, 7 runs (spin-polarised): from 32 s (16 atoms, 196 k-points, cell with vacuum) to 6.2 min (48 atoms, 63 k-points, cell with vacuum) on 16 vCPUs (AMD EPYC), summing to 17 min.", "Together these used 12 vCPU-hours and 18 s of an H100.", "These runs were for 5 cuts of its faces together."]}}